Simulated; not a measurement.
{"material": "amorphous In₇₄Ga₂₆ oxide", "nominal_atomic_percent": {"Ga": 10.4, "In": 29.6, "O": 60.0}, "how_its_cells_were_made": "The learned potential PET-MAD-S 1.6 cooled 6 melts of about 100 atoms (starting temperature 3300 to 4000 K) at 73 to 240 K/ps, with its pressure corrected to DFT's, to 45% of their starting temperature, and then to 300 K in a few ps. VASP, in r²SCAN+rVV10 without spin, then relaxed each glass's atoms and volume at 0 K. Springs kept the hot anions from pairing. So fast a quench leaves more disorder than a real glass has, and the composition may really crystallise or unmix.", "cell": "Number 5 of 6. One cell's values scatter about the glass's.", "atoms_in_the_cell": {"Ga": 10, "In": 30, "O": 60}, "structure": {"method": "A learned potential's quench, last relaxed in r²SCAN+rVV10 by our DFT code.", "cubic_cell_side_angstrom": 10.841, "positions_angstrom": {"Ga": [[3.23, 10.6, 1.58], [0.97, 0.1, 5.43], [8.04, 1.87, 3.06], [5.09, 1.43, 10.72], [6.22, 4.34, 6.99], [5.78, 3.14, 2.38], [0.41, 9.88, 0.34], [8.73, 4.62, 3.81], [0.62, 5.09, 3.06], [3.68, 10.1, 6.23]], "In": [[5.46, 7.86, 1.46], [4.46, 6.78, 7.76], [0.29, 1.56, 9.37], [7.2, 6.78, 9.77], [3.54, 5.41, 2.67], [1.58, 4.56, 8.59], [8.69, 1.58, 6.08], [10.14, 7.17, 9.28], [8.96, 9.5, 4.34], [9.25, 7.48, 1.57], [3.18, 2.19, 4.14], [6.34, 7.28, 4.71], [0.24, 1.42, 2.55], [8.14, 10.11, 0.01], [2.1, 6.97, 0.22], [5.82, 10.46, 3.79], [3.58, 4.7, 5.72], [9.21, 4.14, 8.42], [9.31, 3.92, 0.73], [9.34, 6.59, 6.16], [2.22, 2.86, 0.66], [1.13, 8.56, 3.37], [6.57, 9.46, 7.17], [9.7, 10.04, 8.02], [7.32, 1.76, 8.95], [0.4, 3.5, 5.82], [4.25, 9.56, 9.4], [4.91, 4.52, 10.16], [3.64, 1.95, 7.72], [1.6, 7.84, 7.05]], "O": [[3.65, 0.29, 10.68], [2.28, 0.48, 6.77], [7.96, 3.46, 10.02], [10.79, 3.73, 9.91], [3.84, 8.06, 10.83], [0.2, 7.88, 0.3], [7.85, 5.75, 4.93], [2.28, 2.54, 9.4], [2.25, 3.44, 6.82], [10.46, 8.07, 7.21], [5.44, 5.83, 6.06], [8.58, 6.16, 8.11], [1.11, 1.86, 4.59], [1.82, 9.45, 1.59], [7.84, 0.47, 4.4], [6.28, 1.37, 2.52], [5.23, 9.06, 5.58], [7.48, 3.79, 2.57], [7.97, 8.36, 5.97], [9.14, 0.75, 9.56], [9.65, 5.36, 2.3], [8.63, 8.74, 9.24], [7.1, 8.77, 3.37], [10.26, 2.33, 7.4], [5.86, 5.97, 0.44], [3.32, 8.7, 7.73], [5.84, 8.19, 8.67], [6.1, 5.32, 8.56], [1.93, 9.21, 5.25], [0.81, 1.0, 0.54], [7.35, 8.22, 0.67], [2.85, 6.48, 6.3], [2.23, 4.38, 4.07], [4.6, 3.74, 3.6], [9.09, 2.83, 4.42], [10.0, 7.83, 3.6], [10.78, 5.05, 7.26], [0.11, 10.48, 3.69], [10.49, 5.1, 4.67], [7.7, 0.3, 7.41], [5.24, 2.48, 9.17], [1.67, 6.61, 2.52], [9.64, 9.75, 1.34], [9.0, 6.08, 10.74], [2.76, 1.45, 2.24], [0.68, 3.53, 1.97], [1.33, 6.67, 9.07], [6.43, 0.27, 10.31], [4.18, 0.52, 4.8], [4.87, 3.18, 6.44], [9.23, 1.9, 1.7], [4.75, 2.97, 0.84], [0.59, 10.17, 9.3], [7.67, 3.2, 7.17], [3.54, 5.19, 8.77], [4.69, 9.73, 2.2], [10.07, 10.68, 6.09], [2.94, 4.97, 0.69], [4.9, 6.82, 3.19], [4.78, 0.02, 7.73]]}}, "density": {"method": "The volume that VASP's r²SCAN+rVV10 gave after the learned potential's quench.", "known_error": "It was 4% from the measured density (root mean square) in 45 oxide glasses and dense films.", "g_per_cm3": 6.65}, "thermal_conductivity": {"method": "Calculated by the harmonic theory of Allen and Feldman, in r²SCAN+rVV10 without spin, by our plane-wave PAW DFT code. That relaxed the cell's atoms again at its volume, to 0.003 eV/Å, and found its force constants by perturbation theory, at 500 eV and Γ. They were interpolated to 4×4×4 wavevectors, with the long-ranged forces of the Born charges. A mode's diffusivity sums its couplings to the others by the heat flux, and we gave that sum's delta function a Gaussian's standard deviation of 1 meV, which is four spacings of the lower half of the modes. The modes have Bose–Einstein statistics, and the structure is frozen at every temperature. Anharmonicity, the long free paths of sound waves, any electrons' heat and a film's interfaces are left out.", "known_error": "It usually reads low, and it failed its check on films. For about 55 bulk oxide glasses at room temperature, it gave a median 0.8 of the measured value, and 0.65 to 1.1 for eight in ten. About a quarter of those were measured as diffusivities, which we multiplied by our own heat capacities. For 19 oxide and nitride films the median was 0.8 too, but that range was 0.5 to 1.6, and it predicted the changes between one laboratory's films no better than assuming none. In–Zn and In–Ga–Zn oxides read 0.45 to 0.75, and no oxide of Hf or Zr could be checked. Other temperatures are nearly unchecked, and the cold values can be much lower still, as Si₃N₄'s was at 100 K.", "cautions": ["Some of these results are doubtful; see the notes after them."], "at_300_k_w_per_m_k": 0.85, "along_x_y_and_z_at_300_k_w_per_m_k": [0.848, 0.866, 0.837], "by_temperature_w_per_m_k": {"100 K": 0.456, "150 K": 0.615, "200 K": 0.726, "250 K": 0.8, "300 K": 0.85, "400 K": 0.91, "500 K": 0.942, "600 K": 0.961}, "notes_on_the_results": {"cautions": ["In this cell, the Bragg reflections are near or over our limit for a glass, so there may be some crystalline order."]}}, "dielectric_response": {"method": "Perturbation theory in r²SCAN+rVV10 by our DFT code, on a shifted 2×2×2 mesh, with the ions' part from the harmonic modes at Γ. One soft mode can dominate that part in a cell.", "known_error": "These weren't themselves checked against measurements. In 356 oxide cells both constants were a median 2% above those of a method in VASP, whose static constant erred by about 25% against measured oxides. That one was 1.6 to 1.8 times too high for five of nine films with much La or Zr, and only 0.4 to 0.6 of the four highest measured constants, those of Nb₂O₅, SrTa₂O₆, LaLuO₃ and a bismuth borate.", "electronic_dielectric_constant": 4.44, "static_dielectric_constant": 16.2, "mean_born_charges_e": {"Ga": 2.98, "In": 3.29, "O": -2.14}}, "notes_on_the_results": {"remarks": ["2 of the 6 melts showed Bragg peaks at first, and ended amorphous only when cooled again, faster."]}, "run_times": ["r²SCAN+rVV10 relaxation, perturbation theory with a field and Allen–Feldman sums in our DFT code (100 atoms): 726 s on 16 vCPUs (AMD EPYC)."]}